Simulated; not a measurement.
{"material": "amorphous Hf₀.₅La₀.₅O₁.₂₇N₀.₃₂ on In₂AsP", "family": "amorphous insulators on silicon, germanium and other cubic channels", "design": {"channel": "In2AsP", "host": "La", "guest": "Hf", "share": 0.5, "nitrogen": 0.2}, "what": "one periodic stack of amorphous Hf₀.₅La₀.₅O₁.₂₇N₀.₃₂ and In₂AsP(001), with two interfaces", "formula": "Hf27In48La27As20N19O78P20", "method": "A stack is periodic, with two abrupt interfaces on In₂AsP(001), and has no native oxide, interlayer, hydrogen or fixed charge. Both of the channel's faces end in In. The insulator has just enough extra anions to take the electrons of the faces' cut bonds. The channel is an unstrained, ordered cell of eight atoms, and not a random alloy. The insulator was melted and quenched between the faces by the learned potential PET-MAD, with every mass set to 25 u, under restraints that keep the channel whole, its back bonds free of anions, the anions apart and the film unpolarised. Then r²SCAN relaxed it for up to about eight steps at one k-point, with the channel's inner planes held, and lined up the two sides by the potentials at their atoms. The insulator's edges are medians over 6 cells of the glass alone, which PET-MAD quenched and r²SCAN relaxed. They are from PBE0 with 1/ε∞ of exact exchange, in one snapshot of PET-MAD's zero-point and 300 K vibrations. The channel's edges are HSE06's at r²SCAN's lattice, with the valence edge raised as spin–orbit coupling raises r²SCAN's. The code is our DFT code, but for the channel's lattice and spin–orbit shift and the glass's ε∞, which are VASP's.", "check_against_measurements": {"summary": "This method failed its check, against internal photoemission from one group on 12 channels and photoemission from seven groups on silicon. Between channels, a change in the insulator's conduction edge over the channel's valence edge was 0.68 eV off (root mean square), where 0.5 was allowed and predicting no change gives 0.70. A change of insulator was 0.69 eV off for electrons, against 0.64, and 0.87 for holes, against 0.92. Without silica, both were about twice as far off as predicting no change. Against internal photoemission, the conduction edges of insulators other than silica lay 0.5 eV too low on silicon, on average, and 0.5 eV too high on germanium. Barriers for holes were 0.7 eV too high on average, and Al₂O₃'s and HfO₂'s on silicon 0.9 to 2.3 eV too high. Nine of the alloy channels weren't compared, SiGe among them. The channel's gap, which the barrier for electrons subtracts, is unchecked, as are the density, the permittivity and the bonds.", "properties": {}}, "caveats": ["The potential feels no long-range field, and it sets where the ions near the interface end up, and so the interface's dipole. Melting eight pairs again in r²SCAN moved their mean barriers by up to 0.7 eV, and the standard errors leave that out.", "A stack has a gap if r²SCAN gives it over 0.3 eV at its one k-point. The others are averaged in, and the mean is unsound if they are the majority.", "By our own rule, a cell is partly crystallised if its cations' strongest Bragg peak is over half a perfect crystal's. Glassy ones have 0.15 to 0.4 of it, and some lie between.", "The hybrid's gaps of these glasses can miss those of real films by about 2 eV either way. Silica's is 9.9 eV against a measured 8.9 (Afanas'ev and Stesmans, 2000)."], "this_stack": {"electron_barrier_ev": 2.917, "hole_barrier_ev": 0.763, "r2scan_gap_at_one_k_point_ev": 0.872}, "mean_of_all_stacks": {"electron_barrier_ev": 2.734, "hole_barrier_ev": 0.947, "percent_with_a_gap": 100.0}, "partly_crystallised": false, "strongest_bragg_peak_of_the_cations": 0.276, "mean_atom_of_the_channel_faces": {"bonds_to_insulator_anions": 2.188, "bonds_to_insulator_cations": 0.125, "bonds_along_the_face": 0.0, "share_with_under_four_bonds": 0.062}, "largest_force_left_ev_angstrom": 0.115, "quench_ps": 14.1, "structure_from_learned_potential": {"lattice_angstrom": [[12.012, 0.0, 0.0], [0.0, 12.012, 0.0], [0.0, 0.0, 33.14]], "sites_fractional": [["In", 0.0312, 0.0142, 0.4611], ["In", 0.266, 0.2719, 0.449], ["In", 0.0364, 0.5081, 0.4506], ["In", 0.2346, 0.7854, 0.4545], ["In", 0.524, 0.9912, 0.4507], ["In", 0.7056, 0.2179, 0.4456], ["In", 0.5225, 0.5132, 0.4479], ["In", 0.7365, 0.7342, 0.4541], ["P", 0.1307, 0.3747, 0.4033], ["As", 0.3772, 0.1203, 0.4088], ["P", 0.1155, 0.8867, 0.4029], ["As", 0.3694, 0.6349, 0.4118], ["P", 0.6265, 0.3769, 0.405], ["As", 0.8809, 0.1245, 0.4143], ["P", 0.6347, 0.865, 0.4061], ["As", 0.8823, 0.6216, 0.4111], ["In", 0.0019, 0.2484, 0.3623], ["In", 0.2471, 0.0048, 0.361], ["In", 0.0018, 0.7489, 0.3618], ["In", 0.2516, 0.5065, 0.3615], ["In", 0.4994, 0.2471, 0.3615], ["In", 0.753, 0.0019, 0.3629], ["In", 0.502, 0.7477, 0.362], ["In", 0.7527, 0.5043, 0.3619], ["P", 0.125, 0.125, 0.3171], ["As", 0.375, 0.375, 0.3171], ["P", 0.125, 0.625, 0.3171], ["As", 0.375, 0.875, 0.3171], ["P", 0.625, 0.125, 0.3171], ["As", 0.875, 0.375, 0.3171], ["P", 0.625, 0.625, 0.3171], ["As", 0.875, 0.875, 0.3171], ["In", 0.004, 0.0, 0.2718], ["In", 0.246, 0.25, 0.2718], ["In", 0.004, 0.5, 0.2718], ["In", 0.246, 0.75, 0.2718], ["In", 0.504, 0.0, 0.2718], ["In", 0.746, 0.25, 0.2718], ["In", 0.504, 0.5, 0.2718], ["In", 0.746, 0.75, 0.2718], ["P", 0.125, 0.375, 0.2265], ["As", 0.375, 0.125, 0.2265], ["P", 0.125, 0.875, 0.2265], ["As", 0.375, 0.625, 0.2265], ["P", 0.625, 0.375, 0.2265], ["As", 0.875, 0.125, 0.2265], ["P", 0.625, 0.875, 0.2265], ["As", 0.875, 0.625, 0.2265], ["In", 0.004, 0.25, 0.1812], ["In", 0.246, 0.0, 0.1812], ["In", 0.004, 0.75, 0.1812], ["In", 0.246, 0.5, 0.1812], ["In", 0.504, 0.25, 0.1812], ["In", 0.746, 0.0, 0.1812], ["In", 0.504, 0.75, 0.1812], ["In", 0.746, 0.5, 0.1812], ["P", 0.125, 0.125, 0.1359], ["As", 0.375, 0.375, 0.1359], ["P", 0.125, 0.625, 0.1359], ["As", 0.375, 0.875, 0.1359], ["P", 0.625, 0.125, 0.1359], ["As", 0.875, 0.375, 0.1359], ["P", 0.625, 0.625, 0.1359], ["As", 0.875, 0.875, 0.1359], ["In", 0.0058, 0.004, 0.0909], ["In", 0.2465, 0.2512, 0.089], ["In", 0.0071, 0.499, 0.0923], ["In", 0.2489, 0.7491, 0.0924], ["In", 0.5066, 0.9964, 0.0886], ["In", 0.7526, 0.2444, 0.0906], ["In", 0.5065, 0.4968, 0.0904], ["In", 0.7455, 0.7487, 0.091], ["P", 0.1315, 0.3914, 0.0414], ["As", 0.3818, 0.1319, 0.04], ["P", 0.1244, 0.873, 0.0487], ["As", 0.393, 0.6368, 0.0458], ["P", 0.6385, 0.377, 0.0434], ["As", 0.8903, 0.1365, 0.0415], ["P", 0.6318, 0.8695, 0.0428], ["As", 0.8888, 0.6329, 0.0483], ["In", 0.9799, 0.2997, 0.9953], ["In", 0.2603, 0.9734, 0.0046], ["In", 0.0048, 0.7603, 0.9973], ["In", 0.22, 0.5695, 0.008], ["In", 0.5636, 0.2247, 0.9994], ["In", 0.7827, 0.9804, 0.0021], ["In", 0.5101, 0.7556, 0.9906], ["In", 0.7733, 0.5031, 0.0039], ["Hf", 0.556, 0.127, 0.5361], ["Hf", 0.3713, 0.6521, 0.5855], ["O", 0.4796, 0.5071, 0.5852], ["Hf", 0.0189, 0.4041, 0.719], ["N", 0.0514, 0.3053, 0.7717], ["O", 0.4055, 0.0829, 0.6318], ["La", 0.8591, 0.1056, 0.5787], ["O", 0.7945, 0.1441, 0.6456], ["Hf", 0.2857, 0.5563, 0.5017], ["Hf", 0.2811, 0.7752, 0.6629], ["La", 0.4862, 0.2612, 0.7617], ["O", 0.8235, 0.0536, 0.7931], ["N", 0.8618, 0.312, 0.8204], ["O", 0.3934, 0.8846, 0.9772], ["O", 0.8716, 0.408, 0.9623], ["O", 0.2417, 0.3207, 0.5875], ["N", 0.2742, 0.3761, 0.4995], ["N", 0.5812, 0.1418, 0.476], ["Hf", 0.1341, 0.9843, 0.8073], ["La", 0.916, 0.6104, 0.542], ["La", 0.419, 0.0112, 0.8277], ["O", 0.1374, 0.2989, 0.6937], ["La", 0.3034, 0.2511, 0.6548], ["La", 0.2499, 0.3082, 0.8361], ["O", 0.5716, 0.4408, 0.9096], ["N", 0.4152, 0.0157, 0.5412], ["La", 0.1561, 0.4967, 0.6254], ["Hf", 0.441, 0.5427, 0.8995], ["O", 0.4873, 0.0482, 0.7554], ["La", 0.2808, 0.7997, 0.9228], ["Hf", 0.9313, 0.8918, 0.7648], ["Hf", 0.1793, 0.1902, 0.7459], ["O", 0.2617, 0.2086, 0.8949], ["La", 0.5822, 0.7915, 0.6513], ["La", 0.7706, 0.9914, 0.8586], ["N", 0.2641, 0.0994, 0.7023], ["O", 0.5836, 0.882, 0.8291], ["O", 0.6993, 0.1644, 0.558], ["La", 0.7506, 0.3847, 0.7659], ["O", 0.6606, 0.346, 0.6474], ["O", 0.1904, 0.9075, 0.8573], ["La", 0.2902, 0.2933, 0.9529], ["Hf", 0.7156, 0.8209, 0.5552], ["O", 0.6045, 0.0854, 0.8791], ["La", 0.9881, 0.8214, 0.8858], ["Hf", 0.7582, 0.6807, 0.8284], ["Hf", 0.9719, 0.4408, 0.8158], ["O", 0.0933, 0.2581, 0.9513], ["O", 0.4988, 0.4557, 0.7421], ["O", 0.2488, 0.1054, 0.7968], ["O", 0.6028, 0.3755, 0.8117], ["O", 0.2268, 0.6724, 0.6189], ["O", 0.4337, 0.2092, 0.8294], ["O", 0.9183, 0.4932, 0.7591], ["Hf", 0.4596, 0.846, 0.5302], ["O", 0.8118, 0.768, 0.508], ["O", 0.1381, 0.6877, 0.8804], ["O", 0.4491, 0.6688, 0.9407], ["La", 0.0708, 0.5402, 0.9147], ["O", 0.325, 0.4466, 0.6661], ["O", 0.808, 0.7157, 0.5866], ["O", 0.776, 0.8046, 0.6661], ["O", 0.4646, 0.4904, 0.5082], ["O", 0.4111, 0.8745, 0.6879], ["O", 0.027, 0.7708, 0.5688], ["La", 0.5252, 0.4762, 0.6638], ["Hf", 0.0696, 0.9174, 0.5483], ["N", 0.1377, 0.6698, 0.9674], ["La", 0.9479, 0.7484, 0.6333], ["O", 0.9536, 0.2773, 0.5799], ["O", 0.8908, 0.3802, 0.6851], ["O", 0.2249, 0.9238, 0.6389], ["O", 0.8545, 0.966, 0.716], ["O", 0.4075, 0.4658, 0.8432], ["Hf", 0.5475, 0.784, 0.8757], ["N", 0.6069, 0.6244, 0.8553], ["O", 0.0983, 0.5439, 0.6975], ["O", 0.6356, 0.6104, 0.4816], ["O", 0.3446, 0.8653, 0.7881], ["O", 0.3939, 0.6949, 0.8683], ["N", 0.2641, 0.5333, 0.5599], ["La", 0.7631, 0.4927, 0.9022], ["N", 0.8702, 0.8528, 0.9705], ["O", 0.6073, 0.911, 0.5137], ["O", 0.6494, 0.6125, 0.6711], ["O", 0.7416, 0.5024, 0.5586], ["O", 0.3059, 0.4662, 0.9241], ["O", 0.1541, 0.5889, 0.7777], ["Hf", 0.4351, 0.0504, 0.6947], ["O", 0.7038, 0.6047, 0.9583], ["N", 0.2837, 0.7042, 0.7189], ["O", 0.0991, 0.4259, 0.8558], ["O", 0.9535, 0.0099, 0.5214], ["Hf", 0.7854, 0.9759, 0.6599], ["N", 0.8703, 0.5622, 0.8445], ["O", 0.1612, 0.1454, 0.4805], ["O", 0.1094, 0.7904, 0.6788], ["O", 0.907, 0.6482, 0.9241], ["La", 0.2469, 0.7108, 0.8219], ["O", 0.7909, 0.8053, 0.7834], ["La", 0.0883, 0.0997, 0.9091], ["O", 0.109, 0.8406, 0.7685], ["O", 0.428, 0.6741, 0.6442], ["O", 0.3801, 0.8967, 0.475], ["Hf", 0.2682, 0.0275, 0.5058], ["O", 0.3802, 0.8308, 0.5871], ["O", 0.6845, 0.2233, 0.7346], ["Hf", 0.952, 0.1745, 0.7965], ["Hf", 0.6495, 0.1975, 0.6774], ["Hf", 0.3702, 0.383, 0.5538], ["Hf", 0.4204, 0.7819, 0.7452], ["O", 0.6853, 0.5812, 0.7796], ["Hf", 0.3221, 0.9888, 0.5958], ["La", 0.6673, 0.9723, 0.7538], ["O", 0.6133, 0.8313, 0.9335], ["La", 0.5162, 0.0169, 0.9392], ["La", 0.3032, 0.5025, 0.7354], ["N", 0.7772, 0.7938, 0.8765], ["N", 0.0477, 0.0629, 0.7551], ["La", 0.8316, 0.3928, 0.6182], ["O", 0.4213, 0.6412, 0.7802], ["O", 0.9438, 0.7468, 0.7296], ["N", 0.6242, 0.0158, 0.6818], ["O", 0.7277, 0.9382, 0.5979], ["N", 0.4811, 0.2207, 0.6892], ["O", 0.6606, 0.0916, 0.9781], ["Hf", 0.1058, 0.6954, 0.7319], ["O", 0.0573, 0.1219, 0.8381], ["O", 0.0061, 0.4478, 0.5076], ["La", 0.7587, 0.6757, 0.7236], ["O", 0.5867, 0.792, 0.7298], ["N", 0.1571, 0.8994, 0.4967], ["O", 0.4755, 0.2203, 0.9441], ["O", 0.2946, 0.3144, 0.7632], ["La", 0.557, 0.2709, 0.8736], ["O", 0.1536, 0.6286, 0.4741], ["O", 0.1881, 0.9681, 0.9472], ["O", 0.9254, 0.0031, 0.8989], ["O", 0.4284, 0.9069, 0.8897], ["La", 0.089, 0.9899, 0.6834], ["Hf", 0.5993, 0.5657, 0.5422], ["La", 0.0978, 0.2948, 0.5357], ["N", 0.5709, 0.7258, 0.5622], ["Hf", 0.7706, 0.7508, 0.9376], ["O", 0.9738, 0.9057, 0.8237], ["O", 0.9732, 0.5442, 0.6066], ["N", 0.1885, 0.0384, 0.5609], ["Hf", 0.5332, 0.5335, 0.806], ["O", 0.9495, 0.9578, 0.6312], ["O", 0.3647, 0.7019, 0.5206], ["O", 0.4741, 0.2585, 0.554]]}, "structure_after_r2scan": {"lattice_angstrom": [[12.012, 0.0, 0.0], [0.0, 12.012, 0.0], [0.0, 0.0, 33.14]], "sites_fractional": [["In", 0.0246, 0.0023, 0.4611], ["In", 0.2554, 0.2618, 0.4494], ["In", 0.0229, 0.4984, 0.4506], ["In", 0.2258, 0.7743, 0.4536], ["In", 0.5201, 0.976, 0.4551], ["In", 0.6972, 0.2096, 0.4484], ["In", 0.5124, 0.5053, 0.4492], ["In", 0.7194, 0.7318, 0.4582], ["P", 0.1249, 0.37, 0.4029], ["As", 0.3786, 0.1158, 0.4108], ["P", 0.112, 0.8827, 0.4018], ["As", 0.366, 0.6309, 0.4114], ["P", 0.6229, 0.3712, 0.4065], ["As", 0.8757, 0.121, 0.4154], ["P", 0.6311, 0.862, 0.4059], ["As", 0.8722, 0.6218, 0.413], ["In", 0.9969, 0.2434, 0.3625], ["In", 0.2466, 0.004, 0.3622], ["In", 0.9961, 0.7435, 0.3627], ["In", 0.2479, 0.5027, 0.3622], ["In", 0.4964, 0.244, 0.3624], ["In", 0.7501, 0.9994, 0.3635], ["In", 0.4993, 0.7449, 0.3623], ["In", 0.7496, 0.5011, 0.3632], ["P", 0.125, 0.125, 0.3171], ["As", 0.375, 0.375, 0.3171], ["P", 0.125, 0.625, 0.3171], ["As", 0.375, 0.875, 0.3171], ["P", 0.625, 0.125, 0.3171], ["As", 0.875, 0.375, 0.3171], ["P", 0.625, 0.625, 0.3171], ["As", 0.875, 0.875, 0.3171], ["In", 0.004, 0.0, 0.2718], ["In", 0.246, 0.25, 0.2718], ["In", 0.004, 0.5, 0.2718], ["In", 0.246, 0.75, 0.2718], ["In", 0.504, 0.0, 0.2718], ["In", 0.746, 0.25, 0.2718], ["In", 0.504, 0.5, 0.2718], ["In", 0.746, 0.75, 0.2718], ["P", 0.125, 0.375, 0.2265], ["As", 0.375, 0.125, 0.2265], ["P", 0.125, 0.875, 0.2265], ["As", 0.375, 0.625, 0.2265], ["P", 0.625, 0.375, 0.2265], ["As", 0.875, 0.125, 0.2265], ["P", 0.625, 0.875, 0.2265], ["As", 0.875, 0.625, 0.2265], ["In", 0.004, 0.25, 0.1812], ["In", 0.246, 0.0, 0.1812], ["In", 0.004, 0.75, 0.1812], ["In", 0.246, 0.5, 0.1812], ["In", 0.504, 0.25, 0.1812], ["In", 0.746, 0.0, 0.1812], ["In", 0.504, 0.75, 0.1812], ["In", 0.746, 0.5, 0.1812], ["P", 0.125, 0.125, 0.1359], ["As", 0.375, 0.375, 0.1359], ["P", 0.125, 0.625, 0.1359], ["As", 0.375, 0.875, 0.1359], ["P", 0.625, 0.125, 0.1359], ["As", 0.875, 0.375, 0.1359], ["P", 0.625, 0.625, 0.1359], ["As", 0.875, 0.875, 0.1359], ["In", 0.0039, 0.0051, 0.091], ["In", 0.2422, 0.2546, 0.0881], ["In", 0.0091, 0.499, 0.0913], ["In", 0.2497, 0.746, 0.0911], ["In", 0.5038, 0.9981, 0.0885], ["In", 0.751, 0.2447, 0.0905], ["In", 0.5038, 0.4989, 0.09], ["In", 0.7428, 0.7509, 0.0908], ["P", 0.1324, 0.3946, 0.0402], ["As", 0.3741, 0.1303, 0.0414], ["P", 0.1167, 0.8675, 0.0504], ["As", 0.389, 0.6338, 0.0438], ["P", 0.6337, 0.3758, 0.0447], ["As", 0.8866, 0.1356, 0.0421], ["P", 0.6272, 0.8713, 0.0438], ["As", 0.887, 0.6341, 0.0497], ["In", 0.9732, 0.3016, 0.998], ["In", 0.2489, 0.9717, 0.0066], ["In", 0.9995, 0.7578, 0.9967], ["In", 0.2356, 0.562, 0.9958], ["In", 0.5513, 0.2265, 0.0008], ["In", 0.7748, 0.983, 0.0018], ["In", 0.5021, 0.7606, 0.9909], ["In", 0.7677, 0.5053, 0.0065], ["Hf", 0.5421, 0.1216, 0.5399], ["Hf", 0.3517, 0.6397, 0.5866], ["O", 0.4587, 0.4937, 0.5858], ["Hf", 0.995, 0.3951, 0.7204], ["N", 0.0312, 0.2966, 0.7732], ["O", 0.3856, 0.0713, 0.6323], ["La", 0.8422, 0.086, 0.5797], ["O", 0.7732, 0.134, 0.6463], ["Hf", 0.2703, 0.544, 0.5018], ["Hf", 0.2595, 0.7629, 0.6637], ["La", 0.4608, 0.2506, 0.7623], ["O", 0.8023, 0.0453, 0.7949], ["N", 0.8392, 0.3039, 0.8204], ["O", 0.38, 0.8849, 0.9795], ["O", 0.8644, 0.4092, 0.9654], ["O", 0.2203, 0.3079, 0.5875], ["N", 0.2555, 0.3633, 0.5004], ["N", 0.5795, 0.1271, 0.4803], ["Hf", 0.1157, 0.9745, 0.8074], ["La", 0.8979, 0.591, 0.544], ["La", 0.3969, 0.0025, 0.8295], ["O", 0.1124, 0.2908, 0.694], ["La", 0.281, 0.2391, 0.6558], ["La", 0.2137, 0.287, 0.834], ["O", 0.5532, 0.4357, 0.9148], ["N", 0.4091, 0.9996, 0.5413], ["La", 0.1356, 0.483, 0.6263], ["Hf", 0.4306, 0.5436, 0.9016], ["O", 0.4616, 0.0356, 0.7562], ["La", 0.2603, 0.8031, 0.9225], ["Hf", 0.9094, 0.8854, 0.7667], ["Hf", 0.1541, 0.18, 0.7451], ["O", 0.2452, 0.2077, 0.8966], ["La", 0.5605, 0.7805, 0.6518], ["La", 0.7472, 0.9854, 0.8599], ["N", 0.2398, 0.0876, 0.7019], ["O", 0.563, 0.876, 0.8328], ["O", 0.6819, 0.1618, 0.5641], ["La", 0.7274, 0.3746, 0.7653], ["O", 0.639, 0.3369, 0.6495], ["O", 0.1707, 0.9125, 0.8609], ["La", 0.2731, 0.2881, 0.9544], ["Hf", 0.701, 0.8027, 0.5563], ["O", 0.5848, 0.0869, 0.8811], ["La", 0.9688, 0.8202, 0.887], ["Hf", 0.7353, 0.6727, 0.8318], ["Hf", 0.9461, 0.4343, 0.8175], ["O", 0.0784, 0.2504, 0.9534], ["O", 0.4744, 0.4479, 0.7447], ["O", 0.2268, 0.098, 0.796], ["O", 0.579, 0.3664, 0.8124], ["O", 0.2068, 0.6587, 0.6198], ["O", 0.4067, 0.1999, 0.8298], ["O", 0.8942, 0.4857, 0.7608], ["Hf", 0.4468, 0.8271, 0.53], ["O", 0.8052, 0.7529, 0.5106], ["O", 0.1157, 0.6861, 0.8801], ["O", 0.4459, 0.6799, 0.9388], ["La", 0.0469, 0.5392, 0.9147], ["O", 0.3023, 0.4359, 0.6667], ["O", 0.788, 0.6981, 0.5886], ["O", 0.7541, 0.7954, 0.6668], ["O", 0.4475, 0.4786, 0.5078], ["O", 0.3893, 0.8621, 0.6888], ["O", 0.008, 0.76, 0.5699], ["La", 0.503, 0.4679, 0.6644], ["Hf", 0.0576, 0.9021, 0.5471], ["N", 0.1301, 0.6715, 0.9661], ["La", 0.9268, 0.7354, 0.6348], ["O", 0.9386, 0.2565, 0.5806], ["O", 0.8639, 0.366, 0.6887], ["O", 0.2068, 0.9108, 0.638], ["O", 0.8282, 0.9567, 0.7178], ["O", 0.3909, 0.4595, 0.8492], ["Hf", 0.5277, 0.779, 0.8805], ["N", 0.5836, 0.615, 0.8597], ["O", 0.0731, 0.5353, 0.6983], ["O", 0.6225, 0.6016, 0.4837], ["O", 0.3175, 0.8578, 0.7895], ["O", 0.372, 0.6933, 0.8698], ["N", 0.2451, 0.523, 0.5596], ["La", 0.7414, 0.4884, 0.9063], ["N", 0.8624, 0.8523, 0.9723], ["O", 0.5969, 0.8725, 0.5075], ["O", 0.6251, 0.6044, 0.6752], ["O", 0.7217, 0.4849, 0.5595], ["O", 0.2969, 0.4804, 0.9383], ["O", 0.1298, 0.578, 0.7787], ["Hf", 0.4122, 0.0379, 0.6954], ["O", 0.6881, 0.6073, 0.9635], ["N", 0.2604, 0.6965, 0.7208], ["O", 0.0744, 0.4181, 0.8577], ["O", 0.9449, 0.0016, 0.521], ["Hf", 0.7638, 0.9662, 0.6618], ["N", 0.8472, 0.5539, 0.8492], ["O", 0.1539, 0.1308, 0.4791], ["O", 0.0888, 0.7793, 0.6798], ["O", 0.8928, 0.6499, 0.929], ["La", 0.2259, 0.6992, 0.8222], ["O", 0.7712, 0.7982, 0.7873], ["La", 0.0695, 0.0943, 0.9103], ["O", 0.0867, 0.8281, 0.7712], ["O", 0.4067, 0.6599, 0.6454], ["O", 0.3683, 0.8849, 0.4747], ["Hf", 0.2588, 0.0131, 0.5058], ["O", 0.3654, 0.8164, 0.5872], ["O", 0.6595, 0.2096, 0.7356], ["Hf", 0.9309, 0.167, 0.7981], ["Hf", 0.626, 0.1864, 0.6781], ["Hf", 0.3478, 0.3716, 0.5546], ["Hf", 0.3967, 0.7745, 0.747], ["O", 0.6624, 0.5736, 0.7831], ["Hf", 0.3089, 0.9739, 0.5959], ["La", 0.6445, 0.9658, 0.755], ["O", 0.6027, 0.8371, 0.9376], ["La", 0.5013, 0.0188, 0.941], ["La", 0.2793, 0.4923, 0.736], ["N", 0.7572, 0.7855, 0.8797], ["N", 0.0257, 0.0521, 0.7565], ["La", 0.8101, 0.3685, 0.6197], ["O", 0.398, 0.634, 0.7825], ["O", 0.9212, 0.7414, 0.7306], ["N", 0.6015, 0.0044, 0.6823], ["O", 0.7061, 0.9248, 0.5969], ["N", 0.458, 0.2093, 0.69], ["O", 0.6484, 0.0935, 0.9808], ["Hf", 0.082, 0.6859, 0.7332], ["O", 0.0425, 0.1224, 0.8391], ["O", 0.9889, 0.4333, 0.5067], ["La", 0.7348, 0.6723, 0.7266], ["O", 0.564, 0.7852, 0.7331], ["N", 0.1467, 0.8843, 0.4962], ["O", 0.4581, 0.2196, 0.9472], ["O", 0.2706, 0.3051, 0.7628], ["La", 0.5266, 0.2708, 0.8738], ["O", 0.1437, 0.6167, 0.4716], ["O", 0.1702, 0.9689, 0.9505], ["O", 0.902, 0.004, 0.901], ["O", 0.4121, 0.9053, 0.8931], ["La", 0.069, 0.9775, 0.6833], ["Hf", 0.5805, 0.5507, 0.5439], ["La", 0.0786, 0.2753, 0.5351], ["N", 0.5546, 0.7104, 0.5649], ["Hf", 0.7571, 0.7508, 0.9415], ["O", 0.9561, 0.9048, 0.8254], ["O", 0.9506, 0.5259, 0.6084], ["N", 0.1774, 0.0237, 0.5599], ["Hf", 0.5111, 0.5241, 0.807], ["O", 0.9265, 0.9484, 0.6325], ["O", 0.3506, 0.6883, 0.5202], ["O", 0.4549, 0.2498, 0.5536]]}, "definitions": "The barrier for holes is the channel's valence edge less the insulator's, and that for electrons is the insulator's conduction edge less the channel's. By our own rule, the glass's valence edge passes over one filled level for every 20 anions, which in oxides usually puts it 0.2 to 0.7 eV under the highest, and with nitrogen can put it further. Its conduction edge passes over up to as many empty levels that are spread over fewer than ten atoms.", "run_times": ["r²SCAN and HSE06 on the channel's crystal in our DFT code (8 atoms): 118 s on 16 vCPUs (AMD EPYC).", "melt, quench and vibrations of the glass with PET-MAD, 6 runs (98 atoms): 749 to 2,158 s each on 4 vCPUs (AMD EPYC, Intel Xeon).", "r²SCAN relaxation of the glass in our DFT code, 6 runs (98 atoms): 384 to 1,051 s each on 16 vCPUs (AMD EPYC, Intel Xeon).", "levels of the glass in our DFT code, once with HSE06 and twice with dielectric-dependent PBE0, 6 runs (98 atoms): 467 to 2,624 s each on 16 vCPUs (AMD EPYC, Intel Xeon).", "melt and quench of the insulator on the channel with PET-MAD, 10 runs (239 atoms): 798 to 1,563 s each on 16 vCPUs (AMD EPYC, Intel Xeon).", "r²SCAN relaxation of the stack in our DFT code, 10 runs (239 atoms): 393 to 799 s each on 16 vCPUs (AMD EPYC, Intel Xeon)."]}